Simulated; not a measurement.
{"formula": "AgGaO(SeO4)", "space_group": "C2/c", "property": "orbital make-up of the electronic states", "method": {"name": "r²SCAN, with Löwdin's projections of the states", "program": "our DFT code", "known_error": "In our tests on 61 crystals, our DFT code and VASP agreed within 0.05 eV on a centre and 1 point on a share nine times in ten, but another choice of orbitals often changes a share by 10 to 60% of itself, and typically moves a centre by 0.1 eV, or by 0.3 for an early metal's d and 0.7 for a metal's p."}, "notes": ["Our DFT code projects the states on free atoms' orbitals, made orthogonal by Löwdin's method, and our own script averages over energy, so counts and shares are approximate.", "A shell's centre is the mean energy of the middle 80% of its filled states, over all its element's atoms, and its marks are the means around their 10% and 90% points. Its count includes its share of the bonds, so a formally empty shell has one too.", "What a shell has below the lowest energy that is counted, as in the 2s bands of N, O and F, is left out, so its count can be short.", "Energies are from the valence-band top, and states are counted down to −12 eV, or −17 for Ga 4s. A shell may have gaps between its marks, so its centre is a mean and needn't be a level. Weight in a distant band can pull a mark far out, and the centre too.", "The shares of the highest filled and the lowest empty state are means over any states that are degenerate with them. Those within 0.3 eV can differ, since a flatter band nearby can outweigh that state.", "These states are calculated without spin–orbit coupling, which would split Se 4p.", "The remaining notes are on the crystal's structure and ground state.", "r²SCAN puts Cu's and Ag's filled d levels too high, so such a compound's gap is typically 0.8 to 1.5 eV too narrow, and can close."], "caution": "Some of these results are doubtful; see the notes after them.", "structure": {"cell": {"a": 6.947, "b": 9.039, "c": 6.822, "beta": 112.84}, "sites": [["Ag", "4e", 0, 0.3259, 0.25], ["Ga", "4a", 0, 0, 0], ["Se", "4e", 0, 0.6802, 0.25], ["O", "4e", 0, 0.066, 0.25], ["O", "8f", 0.1053, 0.2142, 0.6194], ["O", "8f", 0.1775, 0.4274, 0.9231]], "relaxed_in": "r²SCAN", "starting_structure": "a calculated one from the Alexandria database"}, "values": {"filled_shells": {"Ag 4d": {"electrons_per_atom": 9.9, "centre_eV": -1.26, "lower_mark_eV": -3.2, "upper_mark_eV": -0.4}, "Ga 4s": {"electrons_per_atom": 0.5, "centre_eV": -7.03, "lower_mark_eV": -11.1, "upper_mark_eV": -3.7}, "Ga 4p": {"electrons_per_atom": 0.8, "centre_eV": -5.43, "lower_mark_eV": -9.5, "upper_mark_eV": -2.0}, "Se 4p": {"electrons_per_atom": 1.4, "centre_eV": -7.4, "lower_mark_eV": -8.3, "upper_mark_eV": -4.6}, "O 2p": {"electrons_per_atom": 4.9, "centre_eV": -4.04, "lower_mark_eV": -7.8, "upper_mark_eV": -1.4}}, "shares_within_0.3_eV_of_the_valence_band_top_percent": {"Ag 4d": 59, "O 2p": 36, "Ga 4p": 1, "the rest": 3}, "shares_within_0.3_eV_of_the_conduction_band_bottom_percent": {"O 2p": 21, "Ga 4s": 16, "Ag 4d": 1, "Ga 4p": 1, "the rest": 61}, "shares_of_the_highest_filled_state_percent": {"Ag 4d": 56, "O 2p": 40, "Ga 4s": 1, "the rest": 3}, "shares_of_the_lowest_empty_state_percent": {"Ga 4s": 17, "O 2p": 17, "Ag 4d": 2, "the rest": 64}}, "ground_state": {"method": "r²SCAN", "program": "our DFT code", "energy_above_hull_meV_per_atom": 62, "magnetic_order": "none"}, "notes_on_the_results": {"notes": ["The rest of the states lies in shells that aren't named, such as most elements' outer s, or in no orbital, as between the atoms. At the conduction-band bottom it is so large that the named shells are a poor description. Most metals' empty p shells aren't projected on, so their neighbours' counts and shares take in part of that weight."]}, "run_times": {"this_property": ["Our DFT code, r²SCAN single point with density of states (16 atoms, 100 k-points, 1,089-point k-mesh for the density of states): 27 s on 16 vCPUs (AMD EPYC)."]}}